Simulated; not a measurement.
{"formula": "MnPt", "space_group": "P4/mmm", "property": "surface energy and work function", "of": {"face": "(1 0 0)", "termination": "half a plane of Mn, with Pt at 1.42 Å beneath it as cut"}, "method": {"name": "r²SCAN on a slab", "program": "dft", "known_error": "In our r²SCAN tests on four faces of Fe and Ni, work functions were 0.25 to 1.0 eV too low, and Fe's mean surface energy matched measurement; other magnets' are untested."}, "notes": ["The slab was started in the crystal's magnetic order, and no other was tried at the face.", "The surface stress is rough: in our test on one face of a metal, it went from 0.8 to 1.9 N/m with the mesh and the thickness.", "The moments are sizes, for each element's outermost atoms, however deep those lie. Each is within a sphere whose radius is about 0.4 of its atom's shortest bond, so a change in that bond at the face changes the value by that alone.", "The cut leaves half of one plane on each side, and a face that ends in a whole plane can have very different values.", "The cut breaks 38.6 Mn–Pt (2.71 Å), 9.6 Mn–Mn (2.83 Å) and 9.6 Pt–Pt (2.83 Å) bonds per nm², for the two new faces together.", "The slab is bare and stoichiometric. A learned potential (PET-OMat) chose its cut and starting positions, from which r²SCAN relaxed it. A reconstruction may have been missed, and no other thickness was tried.", "The values leave out spin–orbit coupling.", "The remaining notes are on the crystal's structure and ground state.", "r²SCAN can give a metal moments that are too large, or that the real one lacks, and can choose the wrong order.", "r²SCAN's large moments on Mn made several metals' volumes over 5% too large in our tests."], "structure": {"cell": {"a": 2.834, "c": 3.659}, "sites": [["Mn", "1a", 0, 0, 0], ["Pt", "1d", 0.5, 0.5, 0.5]], "relaxed_in": "r²SCAN", "starting_structure": "a measured one from the Crystallography Open Database", "slab": {"atoms": 32, "thickness_A": 11.3, "surface_cell": {"a": 5.67, "b": 7.32, "gamma": 90.0}}}, "values": {"surface_energy_J_per_m2": 2.23, "work_function_eV": 4.24, "tensile_surface_stress_averaged_over_directions_N_per_m": 1.8, "outer_atoms_move_out_from_slab_middle_A": {"Mn": -0.09}, "moment_within_spheres_of_topmost_atoms_μB": {"Mn": 4.19}, "their_moment_within_spheres_in_the_crystal_μB": {"Mn": 4.04}}, "ground_state": {"method": "r²SCAN", "program": "dft", "energy_above_hull_meV_per_atom": 0, "magnetic_order": "antiferromagnetic"}, "notes_on_the_results": {"notes": ["Another cut of this face gives 2.19 J/m², as the mean of its two sides."]}, "run_times": {"this_property": ["The learned potential PET-OMat, screening and relaxations of candidate slabs, 3 runs (at most 96 atoms): from 26 s (1 face) to 1.8 min (12 faces) on 16 vCPUs, summing to 2.7 min.", "r²SCAN relaxation in a fixed cell, 5 runs (spin-polarised, cell with vacuum): from 78 s (12 atoms, 81 k-points, 3 steps) to 5.4 min (32 atoms, 35 k-points, 5 steps) on 16 vCPUs (AMD EPYC), summing to 15 min.", "r²SCAN single point, 7 runs (spin-polarised): from 29 s (12 atoms, 196 k-points, cell with vacuum) to 4.1 min (32 atoms, 80 k-points, cell with vacuum) on 16 vCPUs (AMD EPYC), summing to 13 min.", "r²SCAN single point, 3 runs (4 atoms, spin-polarised): from 29 s (3,528 k-points) to 66 s (3,450 k-points) on 4 vCPUs (AMD EPYC), summing to 2.5 min.", "Together these used 8.2 vCPU-hours.", "These runs were for 5 cuts of its faces together."]}}